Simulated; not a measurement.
{"formula": "Ca2ErPaSb4", "space_group": "P2/m", "property": "relaxed structure and formation energy", "method": {"name": "r²SCAN+rVV10", "program": "our DFT code", "known_error": "On compounds of Pa to Cm in our tests, with or without rVV10, it missed over 50 measured formation enthalpies by 0.07 to 0.08 eV per atom and 147 volumes by 2.2% on average. Its competing phases and elements may have used any of our builds. Put on one zero, their energies agreed within 0.13 meV per atom in nine of ten, but about one magnetic run in fifty ended in another state."}, "notes": ["A learned potential took the relaxation's first steps, and DFT finished it. No distortion of lower symmetry was looked for, except any that an order of spins or orbitals brings, so the crystal may be unstable against one.", "The values with spin–orbit coupling rest on a further run, with no atom moved. All the others leave it out. With Pa to Cm we haven't tested the coupling's effect on the formation energy against measurement, and it can differ much between functionals and between programs.", "The hull is built from a list of measured and predicted phases of these elements, in the same method. Most of those were relaxed by a learned potential and then loosely by DFT, which in a few left the potential's cell as it was.", "A label such as Ca1 counts that element's sites, in the structure's order.", "Our list of phases has no other structure of this formula, so none was compared.", "Few compounds of Pa have been made, so a missing competing phase is likelier than usual.", "Er is calculated as trivalent, with its 4f electrons held in the core, so their moment and levels are left out. Its PAW file is pslibrary's, regenerated with an added f projector that was set by agreement with VASP.", "Holding 4f in the core leaves false steps in formation energy from one lanthanide to the next. The energy above the hull mostly cancels these steps. A frozen 4f shell overstates the lanthanides' contraction. In our r²SCAN tests against measured cells, insulators' volumes were typically 2% too large with Pr or Nd and 1 to 2% too small with Dy to Tm, against 0.5% too large with Y, La or Lu.", "Protactinium has no stable isotope, so this crystal is radioactive.", "In our tests on compounds of Th, Pa and U, spin–orbit coupling's change in the formation energy was up to 0.08 eV per atom more positive in VASP than in our DFT code.", "Without spin–orbit coupling, a narrow gap in r²SCAN+rVV10 of a compound of Sb, Te, Hg or Tl can be too wide as well as too narrow.", "Its values with spin–orbit coupling are our DFT code's without it, plus the changes that VASP finds in r²SCAN, since our DFT code can't add it with our PAW files that hold 4f electrons in the core."], "caution": "Some of these results are doubtful; see the notes after them.", "structure": {"cell": {"a": 7.593, "b": 4.438, "c": 7.69, "beta": 109.28}, "sites": [["Ca", "1a", 0, 0, 0], ["Ca", "1e", 0.5, 0.5, 0], ["Er", "1f", 0, 0.5, 0.5], ["Pa", "1g", 0.5, 0, 0.5], ["Sb", "2m", 0.2489, 0, 0.7347], ["Sb", "2n", 0.2573, 0.5, 0.265]], "relaxed_in": "r²SCAN+rVV10", "before_relaxation": {"source": "a calculated one from the Alexandria database", "space_group": "P2/m", "cell": {"a": 7.638, "b": 4.465, "c": 7.747, "beta": 109.27}, "sites": [["Ca", "1a", 0, 0, 0], ["Ca", "1e", 0.5, 0.5, 0], ["Er", "1f", 0, 0.5, 0.5], ["Pa", "1g", 0.5, 0, 0.5], ["Sb", "2m", 0.2495, 0, 0.7345], ["Sb", "2n", 0.2583, 0.5, 0.2658]]}}, "values": {"formation_energy_eV_per_atom": -1.095, "energy_above_hull_meV_per_atom": 7, "band_gap_eV": 0.37, "gap_is_direct": true, "least_direct_gap_eV": 0.37, "density_g_per_cm3": 6.55, "volume_Å3_per_atom": 30.57, "magnetic_order_without_4f_moments": "none", "formation_energy_with_spin_orbit_eV_per_atom": -1.094, "dimensions_of_bonding": 3, "is_polar": false, "nearest_neighbours_Å": {"Pa–Sb": 3.03, "Er–Sb": 3.07, "Ca–Sb": 3.17}, "neighbours": {"Ca1": "6 Sb (4 at 3.20 and 2 at 3.21 Å) [octahedron]", "Ca2": "6 Sb (2 at 3.17 and 4 at 3.19 Å) [octahedron, angles 87 to 93°]", "Er": "6 Sb (2 at 3.07 and 4 at 3.08 Å) [octahedron]", "Pa": "6 Sb (2 at 3.03 and 4 at 3.06 Å) [octahedron]", "Sb1": "1 Pa at 3.03 Å, 2 Er at 3.08 Å and 3 Ca (2 at 3.19 and 1 at 3.21 Å)", "Sb2": "2 Pa at 3.06 Å, 1 Er at 3.07 Å and 3 Ca (1 at 3.17 and 2 at 3.20 Å)"}, "lowest_mixture_of_other_formulas": [{"formula": "Ca2PaSb3", "space_group": "Fddd", "share_of_atoms": 0.75, "formation_energy_eV_per_atom": -1.021, "structure_is_from": "Alexandria"}, {"formula": "ErSb", "space_group": "Fm-3m", "share_of_atoms": 0.25, "formation_energy_eV_per_atom": -1.348, "structure_is_from": "the Materials Project"}], "energy_above_that_mixture_meV_per_atom": 7}, "notes_on_the_results": {"notes": ["With a gap as narrow as this crystal's, r²SCAN+rVV10 can put the wrong valley lowest, as it does in Ge.", "The formation energy is relative to fcc Ca, hcp Er (taken without spin, though weak 5d moments would lower that metal by about 20 meV per atom in r²SCAN with 4f frozen), tetragonal Pa and rhombohedral Sb.", "No moments survive from a start with parallel spins.", "The band gap is direct, at Γ. Spin–orbit coupling, which is left out, splits the 5f bands of protactinium, and may change the band gap markedly.", "In VASP's r²SCAN, the gap with spin–orbit coupling is 0.26 eV, against 0.39 eV without it. Its band edges weren't searched for again with spin–orbit coupling, so its gap with that may be too wide. Its two gaps alone don't show whether spin–orbit coupling has inverted the bands. That doesn't show what the gap in our DFT code's r²SCAN+rVV10 would be with the coupling."]}, "run_times": {"relaxation_and_ground_state": ["The learned potential PET-OMat, first guess at the structure, which DFT may not use (8 atoms): 9 s on 4 vCPUs (AMD EPYC).", "Our DFT code, r²SCAN+rVV10 single point, 5 runs (8 atoms): from 6 s (54 k-points, light settings) to 48 s (192 k-points) on 4 vCPUs (Intel Xeon), summing to 93 s.", "Our DFT code, r²SCAN+rVV10 relaxation (8 atoms, 80 k-points, 4 steps): 14 s on 16 vCPUs (Intel Xeon).", "Our DFT code, r²SCAN+rVV10 single point with band energies (8 atoms, 96 k-points, bands at 134 k-points): 24 s on 16 vCPUs (Intel Xeon).", "Our DFT code, r²SCAN+rVV10 single point with band energies (8 atoms, 96 k-points, bands at 5 k-points): 22 s on 4 vCPUs (Intel Xeon)."]}}